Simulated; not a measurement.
{"formula": "Y2MgAu3Zn4", "space_group": "P-4m2", "property": "electric field gradients and quadrupole couplings", "method": {"name": "r²SCAN", "program": "dft", "known_error": "These runs use's own PAW data, which differ from the ground state's."}, "notes": ["The gradients are for atoms at rest. Vzz is the tensor's principal value of largest size. A coupling is the size of eQVzz/h, for the isotope's tabulated quadrupole moment Q (Stone, IAEA, INDC(NDS)-0833, 2021). A site's number counts its element's sites in the structure's order.", "Spin–orbit coupling is left out, which can move the gradients at and beside Au. In our tests it moved some heavy elements' by next to nothing, and Bi's in Bi₂Se₃ by over half.", "At Y, Mg, Zn1, Zn2 and Zn3, a coarser mesh of k-points may change the gradient by up to a quarter, or by 0.04 × 10²¹ V/m² where it is small."], "values": {"sites": {"Y": {"Vzz_1e21_V_per_m2": 6.21, "asymmetry": 0.45}, "Mg": {"Vzz_1e21_V_per_m2": -0.45, "asymmetry": 0.0, "isotope": "25Mg", "quadrupole_coupling_size_MHz": 2.15, "highest_NQR_line_MHz": 0.645}, "Au1": {"Vzz_1e21_V_per_m2": -19.1, "asymmetry": 0.0, "Vzz_axis": "along c", "isotope": "197Au", "quadrupole_coupling_size_MHz": 253, "highest_NQR_line_MHz": 126}, "Au2": {"Vzz_1e21_V_per_m2": -15.9, "asymmetry": 0.05, "Vzz_axis": "along c (towards a neighbouring Zn)", "isotope": "197Au", "quadrupole_coupling_size_MHz": 211, "highest_NQR_line_MHz": 105}, "Zn1": {"Vzz_1e21_V_per_m2": -3.21, "asymmetry": 0.0, "isotope": "67Zn", "quadrupole_coupling_size_MHz": 9.48, "highest_NQR_line_MHz": 2.84}, "Zn2": {"Vzz_1e21_V_per_m2": -3.41, "asymmetry": 0.0, "isotope": "67Zn", "quadrupole_coupling_size_MHz": 10.1, "highest_NQR_line_MHz": 3.02}, "Zn3": {"Vzz_1e21_V_per_m2": -3.92, "asymmetry": 0.64, "isotope": "67Zn", "quadrupole_coupling_size_MHz": 11.6, "highest_NQR_line_MHz": 3.25}}}, "structure": {"cell": {"a": 3.998, "c": 12.059}, "sites": [["Y", "2g", 0, 0.5, 0.2549], ["Mg", "1a", 0, 0, 0], ["Au", "1b", 0.5, 0.5, 0], ["Au", "2g", 0, 0.5, 0.6436], ["Zn", "1c", 0.5, 0.5, 0.5], ["Zn", "1d", 0, 0, 0.5], ["Zn", "2g", 0, 0.5, 0.8539]], "relaxed_in": "r²SCAN", "starting_structure": "a calculated one from the Alexandria database"}, "ground_state": {"method": "r²SCAN", "program": "dft", "energy_above_hull_meV_per_atom": 58, "magnetic_order": "none"}, "notes_on_the_results": {"notes": ["By Löwdin's projections in the DFT code, Au1's d orbitals hold 9.77 electrons, and dxy + dx²−y² − (dxz + dyz)/2 − dz² is +0.03, with z along the axis of Vzz; Au2's d orbitals hold 9.68 electrons, and dxy + dx²−y² − (dxz + dyz)/2 − dz² is 0.00, with z along the axis of Vzz. These counts move charge from anions to cations, so they compare only between sites with like neighbours, and to about 0.03 electron. A positive imbalance makes Vzz more positive, but uneven p orbitals, which aren't counted, often outweigh it.", "The gradient at Au1 and Au2 is less sure than the known error says. Those of linear gold(I) were 11 to 38% too small, and those of square-planar gold(III) up to 1.9 mm/s off, most of all where the measured one is near zero."]}, "run_times": {"this_property": ["r²SCAN single point with electric field gradients (10 atoms, 2,048 k-points): 9.0 min on 4 vCPUs (Intel Xeon).", "r²SCAN single point with electric field gradients on a coarser k-mesh as a check (10 atoms, 968 k-points): 51 s on 4 vCPUs (Intel Xeon).", "r²SCAN single point (10 atoms, 486 k-points): 45 s on 4 vCPUs (AMD EPYC).", "Together these used 42 vCPU-minutes."]}}